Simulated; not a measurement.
{"formula": "GdYBiO2", "space_group": "I4mm", "property": "band gap", "method": {"name": "HSE06, without phonons or spin–orbit coupling", "program": "dft", "known_error": "In our tests HSE06 left no gap in two magnets that are measured to have one of about 1 eV or more."}, "notes": ["The calculation keeps the crystal's symmetry, so it could miss a gap that needs orbitals or charges to order, or atoms to pair.", "The remaining notes are on the crystal's structure and ground state.", "Without a U, r²SCAN can turn an insulating oxide or halide with moments into a metal.", "r²SCAN can choose the wrong magnetic order in a metal."], "caution": "The crystal's structure or ground state is in some doubt; see the notes after the results.", "structure": {"cell": {"a": 3.889, "c": 13.563}, "sites": [["Gd", "2a", 0, 0, 0], ["Y", "2a", 0, 0, 0.3351], ["Bi", "2a", 0, 0, 0.6679], ["O", "4b", 0, 0.5, 0.4153]], "relaxed_in": "r²SCAN", "starting_structure": "a calculated one from the Open Quantum Materials Database"}, "values": {"band_gap_eV": 0.0}, "ground_state": {"method": "r²SCAN", "program": "dft", "energy_above_hull_meV_per_atom": 0, "band_gap_eV": 0.0, "band_gap_with_spin_orbit_eV": 0.0, "magnetic_order": "antiferromagnetic", "kind_of_order_is_decided_in_this_method": false}, "notes_on_the_results": {"notes": ["The remaining notes are on the crystal's structure and ground state.", "The magnetic order is undecided, since the lowest states are too close to rank with confidence."]}, "run_times": {"this_property": ["HSE06 single point with band energies, 2 runs (10 atoms, 90 k-points, bands at 8 k-points, spin-polarised): 69 s to 1.8 min each on 16 vCPUs (Intel Xeon).", "PBEsol+U single point, 2 runs (10 atoms, 3×3×3 k-mesh, spin-polarised): 5 to 6 s each on 4 vCPUs (AMD EPYC).", "PBEsol+U search for the lowest filling of the orbitals (10 atoms, 3×3×3 k-mesh, spin-polarised, light settings): 4 s on 4 vCPUs (AMD EPYC).", "Together these used 47 vCPU-minutes."]}}